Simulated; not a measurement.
{"formula": "Ba2ZnGe2O7", "space_group": "P-42_1m", "property": "point defect", "of": {"defect": "O vacancy", "site": ["O", "4e", 0.3614, 0.8614, 0.7295]}, "method": {"name": "r²SCAN supercell at one k-point, searched from several starting structures in PBEsol, corrected for its size, and set against HSE06's band edges", "program": "VASP 6.6.1, with our DFT code for the band edges and the permittivity, and pydefect 0.10.1 for the correction", "known_error": "Seven anion vacancies' levels were 0.6 eV from measured ones on average; formation energies were 0.5 eV off for Schottky and Frenkel pairs, nearly all in halides, and a like calculation of neutral oxygen vacancies was 0.8 eV off."}, "notes": ["The remaining notes are on the crystal's structure and ground state.", "The gap in r²SCAN is typically 20 to 30% too narrow, by our tests."], "caution": "Some of these results are doubtful; see the notes after them.", "values": {"host_band_gap_eV": 5.04, "stable_charges": null, "transition_levels": [{"charges": "+2/0", "above_valence_band_eV": null, "below_conduction_band_eV": null}], "formation_energy_with_fermi_level_at_valence_band_top_eV": {"+2": null, "+1": null, "0": 0.47}, "formation_energy_with_fermi_level_in_mid_gap_eV": 0.47, "growth_for_these_energies": {"favours_the_defect": "most", "chemical_potentials_from_elements_at_0_K_eV": {"O": -3.14}, "in_equilibrium_with": ["elemental Ge", "solid ZnO from the Materials Project", "solid Ba₂GeO₄ from the Materials Project"]}, "opposite_growth": {"chemical_potentials_from_elements_at_0_K_eV": {"O": -1.1}, "in_equilibrium_with": ["O₂ gas at 1000 K and 1 bar"], "adds_to_formation_energy_eV": 2.04}}, "structure": {"cell": {"a": 8.364, "c": 5.574}, "sites": [["Ba", "4e", 0.1652, 0.6652, 0.4924], ["Zn", "2a", 0, 0, 0], ["Ge", "4e", 0.3587, 0.8587, 0.0387], ["O", "2c", 0, 0.5, 0.8421], ["O", "4e", 0.3614, 0.8614, 0.7295], ["O", "8f", 0.0798, 0.183, 0.8134]], "relaxed_in": "r²SCAN", "starting_structure": "a calculated one from the Materials Project"}, "ground_state": {"method": "r²SCAN", "program": "our DFT code", "energy_above_hull_meV_per_atom": 0, "magnetic_order": "none"}, "notes_on_the_results": {"notes": ["Charges from +2 to 0 were calculated, in a supercell of 48 atoms whose images lie 10.1 Å apart. There, at one mean-value k-point, away from Γ, VASP relaxed about 14 defect structures with PBEsol, and then, with r²SCAN, the best at each charge that the defect held. A relaxation stops, often at its first step in the second functional, once it is predicted to gain under 4 meV more in the first or 8 meV in the second, and that gain is counted. One that runs out of steps may have up to 50 meV left. The size correction (after Kumagai and Oba) uses a static permittivity of 7.9 to 9.5 by axis. Of the two sites on which it settled, it is on the one that is lowest at a charge of +2, by 0.14 eV in PBEsol. Its other charges were started only there, and on another site its levels may differ.", "Aligned by the mean electrostatic potential, HSE06's valence-band top lies 0.92 eV below r²SCAN's, and its conduction-band bottom 0.37 eV above r²SCAN's, whose gap is 3.75 eV with the supercell's settings. Unless it is said below, a deep level stays put while those edges move, so its depth changes by that edge's shift.", "At a charge of +2, one O atom nearby moves 3.2 Å, into the empty site (so that the vacancy is then on that atom's site), and then has 1 Ge at 1.71 Å. At a charge of 0, its nearest Ge (at first 1.72 Å away) moves about 0.2 Å inwards.", "It didn't settle on every site, so a lower one may have been missed. No run was made at a negative charge, since the search stops where PBEsol shows no level of the defect's own for more electrons, so such a state isn't ruled out.", "Where this defect's charge is +2, an atom has left its site, or a carrier lies some way off, so the defect has no clear centre. The size correction's point charge is then put at whichever of several places, among the defect's parts, makes the correction largest. One point charge describes so extended a defect only roughly, so that energy and its levels are less sure.", "O₂ is taken as no richer than at 1000 K and 1 bar, and all else is at 0 K. With the Fermi level near enough to the valence-band top its energy is below zero, so it would form until it had pushed the Fermi level back.", "At a charge of +2 the vacancy has moved from the site that is named to a neighbouring one, which may be of another kind. Only the nearest neighbours are listed, so longer bonds may be left out. HSE06 often makes so wide a gap too narrow, by a few tenths of an eV or, in the widest, by over 2 eV, so levels may lie further from one edge or both than is given, and one just inside the true gap may be missed. The edges' error also passes into the formation energies of charged states, and of those with a shallow or localised carrier.", "At +2 the search also started with the cation that has lost its O bonded to another anion nearby. The sites were compared without such starts, which only the reported one had. Where that left a charge with several likely forms, r²SCAN relaxed each, and chose among them. A lower form that none of the starts leads to isn't ruled out.", "At some charges this defect may have a lower structure than the one that is described here, on this site or another. So the values that this is likeliest to change aren't given, and the others are for the structures that were found."]}, "run_times": {"this_property": ["Our DFT code, r²SCAN single point (24 atoms, 24 k-points): 20 s on 4 vCPUs (AMD EPYC).", "Our DFT code, HSE06 single point (24 atoms, 16 k-points): 74 s on 16 vCPUs (AMD EPYC).", "Our DFT code, r²SCAN single point with band energies (24 atoms, 54 k-points, bands at 4 k-points): 30 s on 4 vCPUs (AMD EPYC).", "Our DFT code, r²SCAN DFPT Γ-point phonons, permittivity and Born charges with their ground state (24 atoms, 24 k-points, further k-points of its own for the field's response): 79 s on 16 vCPUs (AMD EPYC).", "pydefect, finite-size charge corrections, 18 runs: 2 to 3 s each on 4 vCPUs, summing to 46 s.", "Its runs, timed or not, include those on the perfect crystal, and any on an element, but not those behind its hull of competing phases."]}}